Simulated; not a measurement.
{"formula": "Sr3Si2B6O16", "space_group": "P-1", "property": "vacancy", "of": {"defect": "O vacancy", "site": ["O", "2i", 0.2866, 0.9794, 0.6822], "charge": 0}, "method": {"name": "r²SCAN supercell, relaxed in a fixed cell", "program": "dft", "known_error": "In 25 pure metals the vacancy's energy was 0.3 eV from the measured one on average and up to 1.1 eV off, and O's in twelve oxides 0.8 eV and up to 1.9; no alloy or metallic compound was checked, and of magnetic compounds only two oxides, whose O vacancies were 0.3 and 0.9 eV too high."}, "notes": ["It is in a supercell of 108 atoms that repeats every 10.1 Å.", "In the compound the chemical potential of O is at most its element's, and wherever it is lower, the vacancy costs less by as much.", "Only the neutral defect was calculated, though in a crystal with a gap a charged one may cost less.", "An element's sites are numbered in the order in which the structure lists them.", "The remaining notes are on the crystal's structure and ground state.", "The gap in r²SCAN is typically 20 to 30% too narrow, by our tests."], "structure": {"cell": {"a": 4.943, "b": 7.312, "c": 8.329, "alpha": 76.55, "beta": 77.62, "gamma": 89.26}, "sites": [["Sr", "1a", 0, 0, 0], ["Sr", "2i", 0.0981, 0.5931, 0.7495], ["Si", "2i", 0.2894, 0.1855, 0.5538], ["B", "2i", 0.2775, 0.7434, 0.3068], ["B", "2i", 0.4667, 0.0867, 0.246], ["B", "2i", 0.4659, 0.3121, 0.9624], ["O", "2i", 0.0243, 0.3008, 0.6222], ["O", "2i", 0.1903, 0.3229, 0.9865], ["O", "2i", 0.2757, 0.1775, 0.363], ["O", "2i", 0.2866, 0.9794, 0.6822], ["O", "2i", 0.3332, 0.9352, 0.2039], ["O", "2i", 0.3628, 0.6109, 0.1963], ["O", "2i", 0.403, 0.7723, 0.909], ["O", "2i", 0.4226, 0.7069, 0.4483]], "relaxed_in": "r²SCAN", "starting_structure": "a guess, made by putting other elements into another crystal's structure, and relaxing or resizing it with learned potentials"}, "values": {"formation_energy_with_its_atom_put_in_its_element_eV": 6.0, "the_same_with_no_atom_moved_eV": 6.69, "element_as": "O₂ molecules", "change_of_net_moment_muB": 0.0}, "ground_state": {"method": "r²SCAN", "program": "dft", "energy_above_hull_meV_per_atom": 0, "magnetic_order": "none"}, "notes_on_the_results": {"notes": ["Of the sites that DFT relaxed, the cheapest is O4.", "Relaxing moves the nearest atoms: 1 B by 0.12 Å inwards; 1 Si by 0.25 Å inwards. The distances that shorten by 0.4 Å or more, to under 3.6 Å, are 1 B–Si from 2.73 to 2.26 Å and 1 O–Si from 3.84 to 3.33 Å.", "The crystal's gap in r²SCAN is 6.52 eV, and the vacancy leaves 2.0 electrons in it, about 1.0 eV above the valence band.", "A learned potential (PET-OMat) gave DFT its first guesses, and found no other low minimum by pushing the atoms around this vacancy. Also relaxed: O3, 0.05 eV higher (its largest move is O's 0.33 Å, its shortest new contact is B–Si at 2.25 Å and its highest filled level lies about 1.1 eV above the valence band); O6, 0.17 eV higher (its largest move is B's 0.37 Å, its shortest new contact is B–B at 1.86 Å and its highest filled level lies about 1.5 eV above the valence band); O1, 0.18 eV higher (its largest move is O's 0.40 Å, its shortest new contact is B–Si at 2.34 Å and its highest filled level lies about 1.0 eV above the valence band); O8, 0.18 eV higher; O7, 0.33 eV higher; O5, 0.45 eV higher; O2, 0.75 eV higher."]}, "run_times": {"this_property": ["The learned potential PET-OMat, relaxations of a supercell with a vacancy (107 atoms, 8 defect positions): 4.9 min on 16 vCPUs (AMD EPYC).", "r²SCAN relaxation in a fixed cell, 16 runs (8 k-points): from 34 s (108 atoms, 6 steps) to 65 s (107 atoms, 13 steps) on 16 vCPUs (AMD EPYC), summing to 12 min.", "r²SCAN single point, 41 runs: from 12 s (27 atoms, 72 k-points) to 51 s (107 atoms, 18 k-points) on 16 vCPUs (AMD EPYC), summing to 26 min.", "r²SCAN single point (27 atoms, 32 k-points): 14 s on 4 vCPUs (AMD EPYC).", "Together these used 12 vCPU-hours.", "Its runs, timed or not, include those on the perfect crystal, but not any shared ones behind its element's energy."]}}